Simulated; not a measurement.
{"formula": "BaCu2S2", "space_group": "I4/mmm", "property": "elastic stiffness", "method": {"name": "r²SCAN, from the stresses under strains of about 1% with the atoms relaxed, at 0 K", "program": "dft", "known_error": "In our tests of r²SCAN on semiconductors and insulators without moments, the bulk modulus was typically 6% from the measured one (167 crystals), and the shear modulus 4%, mostly too high (57)."}, "notes": ["The constants are the independent ones, in Voigt's notation, with x along a and y in the plane of a and b.", "The first three moduli are a polycrystal's, as Hill's means of Reuss's and Voigt's bounds, and they give the sound speeds and the Debye temperature. The hydrostatic bulk modulus is a single crystal's, in the limit of zero pressure. The minimum conductivity is Cahill's estimate of what vibrations alone would carry in the same solid fully disordered, at high temperature, and isn't the crystal's.", "An elastically stable crystal can still have unstable vibrations.", "The remaining notes are on the crystal's structure and ground state.", "A real form can lie above another if it is made at high pressure or temperature. DFT can also misrank two forms, as r²SCAN puts rutile above anatase, and hcp Co above bcc.", "r²SCAN puts Cu's and Ag's filled d levels too high, so such a compound's gap is typically 0.6 to 1.1 eV too narrow, and can close."], "structure": {"cell": {"a": 3.888, "c": 12.639}, "sites": [["Ba", "2a", 0, 0, 0], ["Cu", "4d", 0, 0.5, 0.25], ["S", "4e", 0, 0, 0.3599]], "relaxed_in": "r²SCAN", "starting_structure": "a calculated one from the Materials Project"}, "values": {"bulk_modulus_GPa": 72.6, "shear_modulus_GPa": 32.1, "young_modulus_GPa": 84.0, "poisson_ratio": 0.31, "elastically_stable": true, "elastic_constants_GPa": {"C11": 140, "C12": 27.0, "C13": 49.6, "C33": 121, "C44": 28.0, "C66": 21.5}, "density_g_per_cm3": 5.71, "hydrostatic_bulk_modulus_GPa": 72.6, "bulk_modulus_bounds_GPa": [72.6, 72.6], "shear_modulus_bounds_GPa": [30.5, 33.8], "universal_anisotropy_index": 0.55, "bulk_over_shear_modulus": 2.26, "young_moduli_along_x_y_z_GPa": [119, 119, 91.6], "linear_compressibilities_along_x_y_z_per_TPa": [4.68, 4.68, 4.42], "longitudinal_sound_speed_km_per_s": 4.5, "transverse_sound_speed_km_per_s": 2.37, "mean_sound_speed_km_per_s": 2.65, "debye_temperature_K": 295, "minimum_lattice_thermal_conductivity_W_per_m_K": 0.72}, "ground_state": {"method": "r²SCAN", "program": "dft", "energy_above_hull_meV_per_atom": 19, "magnetic_order": "none"}, "notes_on_the_results": {"notes": ["The remaining notes are on the crystal's structure and ground state.", "The crystal lies 19 meV per atom above another structure of this formula, one from our own calculations in space group P2_1/c.", "Another structure of this formula, a measured one (COD 1521193) in space group Pnma, lies 9 meV per atom below the crystal."]}, "run_times": {"this_property": ["r²SCAN relaxation in a fixed cell for the elastic constants, 2 runs (5 atoms, 512 k-points, 5 steps): 13 to 15 s each on 16 vCPUs (AMD EPYC).", "r²SCAN relaxation in a fixed cell for the elastic constants, 2 runs (5 atoms, 512 k-points, 3 steps): 15 to 16 s each on 4 vCPUs (AMD EPYC).", "Together these used 9.5 vCPU-minutes."]}}